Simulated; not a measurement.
{"formula": "LaFe2Ga2B", "space_group": "P4/mmm", "property": "Bader charges", "method": {"name": "r²SCAN, with Bader's analysis of the density", "program": "our DFT code", "known_error": "In our tests on over 100 crystals, our DFT code's and VASP's mean charges of an element differed by 0.01 e in the median, and by about 0.3 e at most, in perchlorates, where our DFT code's match a calculation with all the electrons."}, "notes": ["A Bader charge is not an oxidation state: in a salt it's usually smaller, and in an alloy it also counts how the atoms share the space.", "Our own script averages the atoms' charges, and gives any maximum of the density on a bond between two like atoms of a non-metal or metalloid to those atoms.", "Electrons between the atoms, as in an electride, count as an atom's unless the density has a maximum there.", "The remaining notes are on the crystal's structure and ground state.", "r²SCAN puts the magnetic metals Cr, Fe and Co too low in energy beside many of their compounds, so one that has been made can seem unstable, most of all where that element is among its competing phases.", "r²SCAN can give a metal moments that are too large, or that the real one lacks, and can choose the wrong order."], "caution": "The crystal's structure or ground state is in some doubt; see the notes after the results.", "structure": {"cell": {"a": 4.072, "c": 5.707}, "sites": [["La", "1a", 0, 0, 0], ["Fe", "2e", 0, 0.5, 0.5], ["Ga", "2h", 0.5, 0.5, 0.2407], ["B", "1b", 0, 0, 0.5]], "relaxed_in": "r²SCAN", "starting_structure": "a calculated one from the Alexandria database"}, "values": {"mean_charges_e": {"La": 1.43, "Fe": 0.08, "Ga": -0.4, "B": -0.8}, "mean_basin_volumes_Å3": {"La": 21.4, "Fe": 12.8, "Ga": 18.3, "B": 11.1}}, "ground_state": {"method": "r²SCAN", "program": "our DFT code", "energy_above_hull_meV_per_atom": 191, "magnetic_order": "antiferromagnetic"}, "notes_on_the_results": {"notes": ["The remaining notes are on the crystal's structure and ground state.", "In its magnetic order, a distortion strains the crystal by up to 1.0%, which is averaged out in the structure that is given."]}, "run_times": {"this_property": ["Our DFT code, r²SCAN single point with Bader charges (12 atoms, 432 k-points, spin-polarised): 49 s on 16 vCPUs (Intel Xeon)."]}}